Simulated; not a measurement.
{"formula": "RbAsH2", "space_group": "Pmmn", "property": "effective masses", "method": {"name": "r²SCAN without spin–orbit coupling or phonons, as the bare bands' conductivity masses, averaged over each edge's carriers at 300 K", "program": "The DFT code and BoltzTraP2 26.3.1", "known_error": "In our tests against HSE06 with spin–orbit coupling, r²SCAN's mean masses were 8% off for the electrons of 12 semiconductors and 13% off for the holes of nine, which were mostly too light."}, "notes": ["A carrier's mass is the harmonic mean over directions.", "The distance to the next band is the least at one k-point, among the states within 0.1 eV of the edge.", "The remaining notes are on the crystal's structure and ground state.", "The gap in r²SCAN is typically 20 to 30% too narrow, by our tests."], "values": {"electron_mass_mₑ": 0.37, "electron_masses_by_direction_mₑ": {"along b": 0.27, "along a": 0.4, "along c": 0.48}, "electron_density_of_states_mass_mₑ": 0.37, "effective_density_of_conduction_states_at_300_K_per_cm3": 5.6e+18, "conduction_bottom_at": "Γ", "distance_to_the_next_conduction_band_eV": 0.59, "hole_mass_mₑ": 0.74, "hole_masses_by_direction_mₑ": {"along b": 0.35, "along c": 1.6, "along a": 1.9}, "hole_density_of_states_mass_mₑ": 0.94, "effective_density_of_valence_states_at_300_K_per_cm3": 2.3e+19, "valence_top_at": "Γ", "distance_to_the_next_valence_band_eV": 0.37}, "structure": {"origin_choice": 2, "cell": {"a": 4.634, "b": 5.719, "c": 7.408}, "sites": [["Rb", "2a", 0.25, 0.25, 0.2458], ["As", "2a", 0.25, 0.25, 0.7665], ["H", "4f", 0.0138, 0.25, 0.6232]], "relaxed_in": "r²SCAN", "starting_structure": "a calculated one from the Alexandria database"}, "ground_state": {"method": "r²SCAN", "program": "dft", "energy_above_hull_meV_per_atom": 0, "magnetic_order": "none"}, "run_times": {"this_property": ["r²SCAN single point with band energies, 2 runs (8 atoms, 54 k-points): 7 s (bands at 60 k-points) and 7 s (bands at 135 k-points) on 4 vCPUs (Intel Xeon).", "r²SCAN single point with band energies, 4 runs (8 atoms, 54 k-points): from 5 s (bands at 251 k-points) to 11 s (bands at 320 k-points) on 16 vCPUs (Intel Xeon), summing to 34 s.", "BoltzTraP2, band interpolation and Boltzmann transport (8 atoms, 4 bands, 599 irreducible k-points): 21 s on 4 vCPUs (Intel Xeon).", "Together these used 11 vCPU-minutes."]}}